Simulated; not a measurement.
{"formula": "YRhSi", "space_group": "P4/nmm", "property": "orbital make-up of the electronic states", "method": {"name": "r²SCAN, with Löwdin's projections of the states", "program": "our DFT code", "known_error": "In our tests on 61 crystals, our DFT code and VASP agreed within 0.05 eV on a centre and 1 point on a share nine times in ten, but another choice of orbitals often changes a share by 10 to 60% of itself, and typically moves a centre by 0.1 eV, or by 0.3 for an early metal's d and 0.7 for a metal's p."}, "notes": ["Our DFT code projects the states on free atoms' orbitals, made orthogonal by Löwdin's method, and our own script averages over energy, so counts and shares are approximate.", "A shell's centre is the mean energy of the middle 80% of its filled states, over all its element's atoms, and its marks are the means around their 10% and 90% points. Its count includes its share of the bonds, so a formally empty shell has one too.", "Energies are from the Fermi level, and states are counted down to −12 eV, or −17 for Y 4d and Si 3p. A shell may have gaps between its marks, so its centre is a mean and needn't be a level. Weight in a distant band can pull a mark far out, and the centre too.", "Densities of states are of both spins, and are converged to about 5%, except beside narrow peaks and in dips. Those at the Fermi level are averaged over about 0.1 eV, so beside a steep edge they take in its tail.", "The rest of the states lies in shells that aren't named, such as most elements' outer s, or in no orbital, as between the atoms. Most metals' empty p shells aren't projected on, so their neighbours' counts and shares take in part of that weight.", "The d shell of Y is wide enough to take in part of the neighbours' states, so its weight in the filled states and at the Fermi level can be too high."], "caution": "The crystal's structure or ground state is in some doubt; see the notes after the results.", "values": {"filled_shells": {"Y 4d": {"electrons_per_atom": 2.1, "centre_eV": -2.18, "lower_mark_eV": -6.6, "upper_mark_eV": -0.3}, "Rh 4d": {"electrons_per_atom": 8.3, "centre_eV": -3.41, "lower_mark_eV": -5.5, "upper_mark_eV": -1.6}, "Si 3p": {"electrons_per_atom": 2.9, "centre_eV": -3.41, "lower_mark_eV": -5.4, "upper_mark_eV": -0.9}}, "states_at_the_fermi_level_per_eV_per_atom": 0.42, "mean_states_per_eV_per_atom_in_ranges_from_the_fermi_level": {"−1.5 to 0 eV": 0.52, "−0.3 to 0 eV": 0.44, "0 to 0.3 eV": 0.49, "0 to 1.5 eV": 0.6}, "shares_at_the_fermi_level_percent": {"Y 4d": 51, "Si 3p": 19, "Rh 4d": 16, "the rest": 14}, "states_at_the_fermi_level_per_eV_per_atom_of_its_element": {"Y 4d": 0.64, "Rh 4d": 0.21, "Si 3p": 0.25}}, "structure": {"origin_choice": 2, "cell": {"a": 4.044, "c": 6.899}, "sites": [["Y", "2c", 0.25, 0.25, 0.3297], ["Rh", "2a", 0.75, 0.25, 0], ["Si", "2c", 0.25, 0.25, 0.8016]], "relaxed_in": "r²SCAN", "starting_structure": "a calculated one from the Alexandria database"}, "ground_state": {"method": "r²SCAN", "program": "our DFT code", "energy_above_hull_meV_per_atom": 43, "magnetic_order": "ferromagnetic", "kind_of_order_is_decided_in_this_method": false}, "notes_on_the_results": {"notes": ["Within 1.5 eV of the Fermi level the density of states, per eV and atom and averaged over about 0.1 eV, is highest (1.08) at +0.55 eV. It stays above half of that from +0.23 to +0.78 eV. Within 1.5 eV of the Fermi level it is lowest (0.41) at −1.45 eV.", "The remaining notes are on the crystal's structure and ground state.", "The crystal lies 43 meV per atom above another structure of this formula, one from the Materials Project in space group Pnma.", "The magnetic order is undecided, since a rougher run with opposed spins, which are slight within the atomic spheres, ended near or below parallel spins and wasn't followed up. DFT often gives a metal weak moments that the real one lacks, so this one's may not be real."]}, "run_times": {"this_property": ["Our DFT code, r²SCAN single point with density of states (6 atoms, 405 k-points, 2,560-point k-mesh for the density of states, spin-polarised): 34 s on 16 vCPUs (Intel Xeon)."]}}